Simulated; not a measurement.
{"formula": "C9H24Cl2N2O", "space_group": "P-1", "property": "spin–orbit splittings at the band edges", "method": {"name": "r²SCAN with spin–orbit coupling", "program": "dft", "known_error": "In our tests on 11 semiconductors with no atom heavier than tellurium, r²SCAN's split-off energies were typically 5% under the measured ones (in Carrier and Wei, arXiv:cond-mat/0403409), while its gaps are usually too narrow, and its spin splittings have had only one test against measurement (Sakano et al., arXiv:1205.3005)."}, "notes": ["The bands, and so the gap, were made self-consistent with spin–orbit coupling, with no atom moved.", "The crystal has an inversion, which with time reversal keeps every level twofold, so no band's spins are split.", "Coordinates of k are in the reciprocal axes of the conventional cell.", "The remaining notes are on the crystal's structure and ground state.", "In a crystal of molecules, the gap in r²SCAN+rVV10 was typically 35 to 45% narrower than by G₀W₀ in our tests."], "structure": {"cell": {"a": 6.129, "b": 9.804, "c": 11.227, "alpha": 84.61, "beta": 87.54, "gamma": 83.34}, "sites": [["C", "2i", 0.0056, 0.279, 0.0204], ["C", "2i", 0.1192, 0.7945, 0.6458], ["C", "2i", 0.1792, 0.7568, 0.7756], ["C", "2i", 0.1947, 0.2907, 0.8227], ["C", "2i", 0.2282, 0.2852, 0.9561], ["C", "2i", 0.2608, 0.4357, 0.5751], ["C", "2i", 0.3284, 0.8532, 0.819], ["C", "2i", 0.336, 0.1753, 0.5832], ["C", "2i", 0.4039, 0.3077, 0.623], ["H", "2i", 0.0113, 0.7242, 0.6162], ["H", "2i", 0.0371, 0.8998, 0.6343], ["H", "2i", 0.0797, 0.7987, 0.0163], ["H", "2i", 0.0944, 0.6211, 0.9904], ["H", "2i", 0.0814, 0.3811, 0.7945], ["H", "2i", 0.1126, 0.1389, 0.1617], ["H", "2i", 0.0879, 0.431, 0.6013], ["H", "2i", 0.1291, 0.3052, 0.1855], ["H", "2i", 0.1259, 0.1989, 0.801], ["H", "2i", 0.1646, 0.1633, 0.6083], ["H", "2i", 0.2467, 0.9586, 0.8151], ["H", "2i", 0.2688, 0.7889, 0.5894], ["H", "2i", 0.2566, 0.6504, 0.7883], ["H", "2i", 0.2747, 0.4451, 0.4775], ["H", "2i", 0.3144, 0.5275, 0.6076], ["H", "2i", 0.3483, 0.4133, 0.0585], ["H", "2i", 0.3361, 0.1907, 0.984], ["H", "2i", 0.3786, 0.8231, 0.9105], ["H", "2i", 0.3518, 0.1792, 0.4857], ["H", "2i", 0.4763, 0.8524, 0.7615], ["H", "2i", 0.4406, 0.0853, 0.6212], ["H", "2i", 0.4246, 0.6833, 0.4049], ["H", "2i", 0.477, 0.3861, 0.7798], ["H", "2i", 0.4789, 0.7842, 0.2142], ["O", "2i", 0.3299, 0.4043, 0.9735], ["N", "2i", 0.0316, 0.2392, 0.1504], ["N", "2i", 0.4086, 0.3003, 0.7575], ["Cl", "2i", 0.2298, 0.9351, 0.1777], ["Cl", "2i", 0.3004, 0.4522, 0.2459]], "relaxed_in": "r²SCAN+rVV10", "starting_structure": "a measured one from the Crystallography Open Database"}, "values": {"r²SCAN_gap_without_the_coupling_eV": 6.08, "r²SCAN_gap_with_the_coupling_eV": 6.07, "valence_top_at": "near k = (0.08, 0.25, −0.33)", "conduction_bottom_at": "Γ", "valence_spin_splitting_meV": 0, "valence_spin_splitting_coefficient_α_eV_Å": 0, "conduction_spin_splitting_meV": 0, "conduction_spin_splitting_coefficient_α_eV_Å": 0}, "ground_state": {"method": "r²SCAN+rVV10", "program": "dft", "energy_above_hull_meV_per_atom": 89, "magnetic_order": "none"}, "notes_on_the_results": {"notes": ["Without the coupling, neither edge is a threefold level that lies clear of the other bands, so no split-off energy is given.", "The remaining notes are on the crystal's structure and ground state.", "Its volume ends 5% smaller than in the measured structure from which it began. The calculation leaves out thermal and zero-point expansion."]}, "run_times": {"this_property": ["r²SCAN single point, 2 runs (76 atoms): 11 s (60 k-points) and 16 s (16 k-points) on 16 vCPUs.", "r²SCAN single point with band energies, 2 runs (76 atoms, 16 k-points): 19 s (bands at 15 k-points) and 26 s (bands at 80 k-points) on 16 vCPUs (Intel Xeon).", "r²SCAN+SOC single point with band energies (76 atoms, 16 k-points, with a search for the band edges over many further k-points): 47 s on 16 vCPUs (Intel Xeon).", "Together these used 32 vCPU-minutes."]}}